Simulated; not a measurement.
{"fragment": "Ni(CO)4", "formula": "NiC4O4", "covered_by": "I*, 5 in the cell, or 4.8 a nm²", "face": "δ-Ni₂Si(100)", "about": "Part of a network of reactions for the thermal atomic layer deposition of Ni2Si on itself. The slab was cut from the crystal at rev-vdW-DF2's lattice (a = 5.016, b = 3.715, c = 7.040 Å), and is 6.9 Å thick, with its lowest 44% of atoms held and Ni outermost. In rev-vdW-DF2 it had the lowest surface energy, by only 1 to 3%, of 57 endings of 9 low-index faces that aren't polar, each in its smallest cell, at chemical potentials midway between those of the film's equilibria with its two neighbouring solids. In rev-vdW-DF2's tests of this slab with Cl, CO and an adatom, a finer k-mesh than the energies' moved an energy of adsorption by up to 0.007 eV (0.5%), a wider cell (where the site was the same) by 0.009 eV (0.7%), and more held layers by 0.07 eV (5.0%), where the percentages are of those energies' mean size. The film is taken to be this form of the crystal, though it may grow in another, or be amorphous.", "method": "Plane-wave PAW DFT in our DFT code. rev-vdW-DF2 made the structures and vibrations, from starts that learned potentials proposed, and r²SCAN+rVV10, optB88-vdW and RPBE are single points on those structures. optB88-vdW is close kin to rev-vdW-DF2, so their agreement shows little. RPBE has no dispersion, so it binds large fragments too weakly, to the slab and to each other. A star marks what is adsorbed. Energies are electronic, with no zero-point energy unless they say so. PET-MAD ran with D3 dispersion. The slab is Ni48Si24, with its lowest 32 atoms held, in a cell of 1.05 nm² by 27.5 Å, with a dipole correction. Its k-mesh is 2×2 shifted for structures and 3×3 for energies, which are extrapolated from a Gaussian smearing of 0.2 eV. Each energy had a search for lower electronic states. rev-vdW-DF2's also tested for a magnet, and the other methods have spin only where it found one. In a bond or a structure the slab's atoms are marked (s) and the layer's (l), and z is from the slab's highest atom under the layer alone. Atoms count as bonded within 1.22 times the sum of their covalent radii plus 0.1 Å, and hollows of different stacking aren't told apart. Wavenumbers are with the slab held still, so by the reduced mass the stretch of a bond to one of its atoms is too low, by up to about half where that atom is much the lighter. The layer is held still too, so the stretch of a heavy atom's bond to one of its light atoms can be several times too low. The layer's copies are spectators, and whatever the equation names is added to them. Every structure has that same count, which stay whole on the slab but are arranged anew, and its energy is taken against the layer alone, as its own search arranged it, which needn't be the lowest way. What is added can squeeze the spectators into the rest of a small cell, which can cost more than on a wide face at this coverage. Only a metal atom that is added, bare or in a complex, may bond to spectators, and not if one of its ligands is their like. Any other bond to one counts as another species, and so as another step. Whether such a layer would form, or last at a process's temperature, isn't tested here.", "the_layer_alone_in_rev-vdW-DF2": {"copies_by_their_bonds": {"I to 2 Ni": 3, "I to 1 Ni and 1 Si": 2}}, "known_errors": ["Against 9 binding energies of H, O and small molecules on Ru, Rh and Ir, derived from measurements, the mean absolute error was 0.33 eV (29% of the mean size) in rev-vdW-DF2, 0.49 (43%) in r²SCAN+rVV10, 0.33 (29%) in optB88-vdW and 0.29 (25%) in RPBE. In rev-vdW-DF2, all of them were too strong. RPBE's error is mostly that of NH₃ and two alkanes, which it binds too weakly or not at all. In rev-vdW-DF2, 7 differences between them of over 0.2 eV (0.61 on average) were 25% off, and 100% had the right sign. So rev-vdW-DF2 missed our pass mark (0.2 eV and 25%, with differences under 50% off and 85% right in sign). Trends between faces are barely tested. No measured case had a halogen, a precursor or a large ligand, or was on Mo or a compound.", "In all 26 whole reactions that were checked against tabulated enthalpies (of metal halides, carbonyls and RuO₄), all four methods put the way from the gaseous precursor to the film too far uphill, by a mean 1.6 to 1.9 eV a molecule (47% to 57% of the mean size). Their spread doesn't show this error, and how it's shared among the steps is unknown.", "That check is of clean faces. Among spectators only two values were checked, water's binding among O on Ru and CO's barrier to burning among O on Rh (with 0.44 of a layer, against the measured 0.5), and the mean absolute error was 0.18 eV (20% of the mean size) in rev-vdW-DF2, 0.33 (37%) in r²SCAN+rVV10, 0.18 (21%) in optB88-vdW and 0.27 (30%) in RPBE. These are too few for a pass.", "A lower arrangement may exist. A fragment that is no step's reactant has seldom had such a start.", "Of 161 random states and tops on covered faces, a search twice as long from another seed found one lower by over 0.1 eV for 29 (18%), by 1.12 eV at most, and only a higher one for 25. It found one for 1 of the 2 that had none.", "In 14 random cases with no spin in the narrower cells, VASP's r²SCAN+rVV10 gave the saddles' heights over their two ends within 0.008 eV of this program's on average (1.0% of their mean size), and 0.04 eV at worst."], "search": "The learned potential PET-MAD relaxed 56 starts, and then 32 changes to the lowest. The starts brought the free molecule down onto the layer or into a hole in it, or took its poses from the clean face, so a lower form may lie behind a barrier. Some were set aside, as it broke up (17 starts). Another learned potential relaxed the lowest again. DFT relaxed 7 of the proposed structures. The given state is from one that was taken from the path of a step.", "reaction": "Ni(CO)4(g) → Ni(CO)4*", "its_energy_eV": {"covered": {"rev-vdW-DF2": -2.0, "r²SCAN+rVV10": -2.41, "optB88-vdW": -1.91, "RPBE": 0.33, "range": "2.74 eV, 165% of their mean size (0.50 eV without RPBE)", "signs": "differ, but only by RPBE's"}, "clean": {"rev-vdW-DF2": -2.02, "r²SCAN+rVV10": -2.21, "optB88-vdW": -2.09, "RPBE": -0.99}}, "rise_from_the_clean_face_eV": {"rev-vdW-DF2": 0.02, "r²SCAN+rVV10": -0.19, "optB88-vdW": 0.18, "RPBE": 1.32, "range": "1.51 eV, 353% of their mean size (0.37 eV without RPBE)", "signs": "differ"}, "entrance": "PET-MAD pressed the molecule through the layer onto the slab and lifted it off in several ways, and DFT relaxed only the highest point of the lowest one or two, with the height of its centre held and springs that keep its bonds from stretching far, which can raise it. A point whose layer then moved by over 0.8 Å is passed over, so the easiest way in may be lower. It lay 4.1 Å from the slab, and at 0.01 eV against the free molecule in rev-vdW-DF2. So no clear barrier over the gas was seen, but the potential may hide one further in.", "in_rev-vdW-DF2": {"bonded": "Ni to 4 Ni and 1 Si; C to 2 Ni; C to 1 Ni (×2)", "bonded_on_the_clean_face": "Ni to 2 Ni; C to 1 Ni (×2)", "bonds_to_the_slab_Å": {"Ni1–Si(s)": [2.46], "Ni1–Ni(s)": [2.58, 2.59, 2.68, 2.68], "C4–Ni(s)": [2.0, 2.0], "C6–Ni(s)": [1.83], "C8–Ni(s)": [1.83]}, "own_bonds_Å": {"Ni1–C2": 1.8, "C2–O3": 1.14, "Ni1–C4": 2.13, "C4–O5": 1.19, "Ni1–C6": 2.06, "C6–O7": 1.17, "Ni1–C8": 2.06, "C8–O9": 1.17}, "bader_charge_e": -0.66, "bader_charges_e": {"Ni1": 0.4, "C2": 1.04, "O3": -1.08, "C4": 0.67, "O5": -1.08, "C6": 0.79, "O7": -1.1, "C8": 0.79, "O9": -1.1}, "work_function_eV": {"the_layer_alone": 5.03, "with_it": 5.28}, "wavenumbers_cm-1": "55 63 90 91 113 129 148 168 191 198 203 282 283 292 318 363 387 391 395 431 449 477 488 1722 1853 1860 2072", "to_the_nearest_spectators_Å": ["O9–I(l) 3.40", "O7–I(l) 3.40", "C4–I(l) 3.58"], "structure_Å": "Ni1 0.00 0.00 1.23; C2 -0.02 -0.03 3.03; O3 -0.04 -0.05 4.18; C4 -1.46 -1.54 1.31; O5 -1.91 -2.02 2.30; C6 2.03 -0.34 1.32; O7 2.73 -0.34 2.26; C8 -0.45 2.01 1.32; O9 -0.49 2.71 2.26; Si(s) -0.33 -0.35 -1.18; Ni(s) 1.83 -0.67 -0.46; Ni(s) -0.77 1.79 -0.46; Ni(s) -2.41 -0.27 0.09; Ni(s) -0.14 -2.42 0.09; I(l) -3.03 4.89 1.70; I(l) 5.05 -2.76 1.70; I(l) -4.02 0.92 1.77"}, "doubts": ["Some of these results are doubtful; see the notes after them."], "notes_on_the_results": {"doubts": ["On PET-MAD 17 of 56 starts of Ni(CO)4* broke up, so it may split where it reaches the slab, as most of those starts put it in a ready hole in the layer. Its state is only the lowest that stayed whole.", "In rev-vdW-DF2 2 of 5 starts of Ni(CO)4* on the clean face didn't stay as they were. The lowest of those became Ni(CO)3* + CO*, 1.31 eV below the given state, which may be short-lived.", "On PET-MAD 45 of 112 starts of Ni(CO)4* on the clean face broke up, so it may split as it lands. Its state is only the lowest that stayed whole."]}, "run_times": ["a search for a fragment's layers with the learned potential PET-MAD (82 atoms): 1,012 s on 16 vCPUs (AMD EPYC).", "anneals by molecular dynamics, and relaxations with a learned potential, and not DFT (77 atoms): 121 s on one shared H100.", "relaxations with a learned potential, and not DFT, 2 runs (77 to 86 atoms): 1 to 2 s each on one shared H100.", "rev-vdW-DF2 relaxation of a slab in our DFT code, 12 runs (77 to 86 atoms): 70 to 543 s each on 16 vCPUs (AMD EPYC, Intel Xeon).", "rev-vdW-DF2 single point on a slab in our DFT code, with a search for lower electronic states, 5 runs (77 to 86 atoms): 26 to 664 s each on 16 vCPUs (AMD EPYC, Intel Xeon).", "a search for a fragment's poses with the learned potential PET-MAD (81 atoms): 2,002 s on 16 vCPUs (AMD EPYC).", "a search for a fragment's poses among spectators with the learned potential PET-MAD (86 atoms): 698 s on 16 vCPUs (AMD EPYC).", "r²SCAN+rVV10 single point on a slab in our DFT code, with a search for lower electronic states, 3 runs (77 to 86 atoms): 122 to 233 s each on 16 vCPUs (AMD EPYC, Intel Xeon).", "optB88-vdW single point on a slab in our DFT code, with a search for lower electronic states, 3 runs (77 to 86 atoms): 50 to 79 s each on 16 vCPUs (AMD EPYC, Intel Xeon).", "RPBE single point on a slab in our DFT code, with a search for lower electronic states, 3 runs (77 to 86 atoms): 50 to 65 s each on 16 vCPUs (AMD EPYC, Intel Xeon).", "rev-vdW-DF2 force constants of an adsorbate by finite differences in our DFT code, 2 runs (86 atoms): 505 to 815 s each on 16 vCPUs (AMD EPYC, Intel Xeon).", "rev-vdW-DF2 relaxation with a molecule's height held in our DFT code, with the learned potential PET-MAD choosing the steps, 2 runs (86 atoms): 141 to 344 s each on 16 vCPUs (AMD EPYC, Intel Xeon)."]}